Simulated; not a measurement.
{"formula": "La4AgSe2S", "space_group": "P2/m", "property": "plasma frequency and Fermi velocity", "method": {"name": "r²SCAN+rVV10", "program": "The DFT code and BoltzTraP2 26.3.1", "known_error": "In our tests on 28 metals, its plasma frequencies missed the measured ones by 13% in the median and were mostly too high, most of all in the magnets Fe and FeSn, at 1.7 and 2.6 times the measured."}, "notes": ["BoltzTraP2 interpolated the bands from 686 irreducible k-points. The sums over the Fermi surface are at 300 K, without spin–orbit coupling. The plasma frequency is Drude's, unscreened. All electrons are taken to have one mean free path λ, which isn't calculated. Correlations that make electrons heavier are left out."], "values": {"plasma_frequency_eV": 2.55, "rms_fermi_velocity_1e5_m_per_s": 2.99, "resistivity_times_mean_free_path_1e-16_ohm_m2": 24.7, "lowest_plasma_frequency_eV": 2.37, "highest_plasma_frequency_eV": 2.86, "resistivity_times_mean_free_path_along_best_axis_1e-16_ohm_m2": 20.1, "resistivity_times_mean_free_path_along_worst_axis_1e-16_ohm_m2": 28.8}, "structure": {"cell": {"a": 7.482, "b": 4.268, "c": 7.463, "beta": 109.72}, "sites": [["Ag", "1a", 0, 0, 0], ["La", "2m", 0.2457, 0, 0.7367], ["La", "2n", 0.2508, 0.5, 0.2578], ["Se", "1e", 0.5, 0.5, 0], ["Se", "1g", 0.5, 0, 0.5], ["S", "1f", 0, 0.5, 0.5]], "relaxed_in": "r²SCAN+rVV10", "starting_structure": "a calculated one from the Alexandria database"}, "ground_state": {"method": "r²SCAN+rVV10", "program": "dft", "energy_above_hull_meV_per_atom": 67, "magnetic_order": "none"}, "notes_on_the_results": {"notes": ["The plasma frequency is 2.86 eV at 14° from the normal to the bc plane, 2.40 along b and 2.37 at 14° from c, with a root mean square of 2.55. On their own k-mesh, these sums have 0.78 states per eV and atom at the Fermi level.", "The resistivity times λ is 20.1 × 10⁻¹⁶ Ω m² at 9° from the normal to the bc plane, 27.0 along b and 28.8 at 9° from c, with a harmonic mean of 24.7."]}, "run_times": {"this_property": ["r²SCAN+rVV10 single point with band energies, 5 runs (8 atoms, 224 k-points): from 9 s (bands at 275 k-points) to 25 s (bands at 686 k-points) on 16 vCPUs (AMD EPYC), summing to 81 s.", "BoltzTraP2, band interpolation and Boltzmann transport, 3 runs (8 atoms, 5 bands): from 3 s (100 irreducible k-points) to 3 s (686 irreducible k-points) on 4 vCPUs (AMD EPYC), summing to 9 s.", "Together these used 22 vCPU-minutes."]}}